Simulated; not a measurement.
{"formula": "Na2TbWO4(PO4)", "space_group": "Ibca", "property": "relaxed structure and formation energy", "method": {"name": "r²SCAN", "program": "our DFT code", "known_error": "On compounds of trivalent lanthanides with 4f in the core in our tests, it missed measured volumes by 1.5% and five formation enthalpies by 0.1 eV per atom on average. Its competing phases and elements may have used any of our builds. Put on one zero, their energies agreed within 0.13 meV per atom in nine of ten, but about one magnetic run in fifty ended in another state."}, "notes": ["A learned potential took the relaxation's first steps, and DFT finished it. No distortion of lower symmetry was looked for, except any that an order of spins or orbitals brings, so the crystal may be unstable against one.", "The values with spin–orbit coupling rest on a further run, with no atom moved. All the others leave it out. In our tests on six compounds, our DFT code and VASP differed by 0.01 eV per atom on average in the coupling's effect on the formation energy.", "The hull is built from a list of measured and predicted phases of these elements, in the same method. Most of those were relaxed by a learned potential and then loosely by DFT, which in a few left the potential's cell as it was.", "A label such as O1 counts that element's sites, in the structure's order.", "Our list of phases has no other structure of this formula, so none was compared.", "Tb is calculated as trivalent, with its 4f electrons held in the core, so their moment and levels are left out. Its PAW file is pslibrary's, regenerated with an added f projector that was set by agreement with VASP.", "Holding 4f in the core leaves false steps in formation energy from one lanthanide to the next. In our tests against measurement, and relative to La₂O₃, the sesquioxides in plain r²SCAN are bound too weakly by 0.4 eV for each Pr, 0.25 for Nd and 0.1 for Sm, and too strongly by up to 0.1 for Tb to Er and 0.2 for Tm. Gd's and Lu's, with 4f in the valence, are 0.15 and 0.2 too weak on that scale. The steps are smaller in alloys. The energy above the hull mostly cancels these steps. A frozen 4f shell overstates the lanthanides' contraction. In our r²SCAN tests against measured cells, insulators' volumes were typically 2% too large with Pr or Nd and 1 to 2% too small with Dy to Tm, against 0.5% too large with Y, La or Lu. Tb's filled 4f level can really lie above the anions' bands, and narrow the gap greatly. Tb₂O₃'s measured optical gap is 3.8 eV (quoted by Gillen et al., arXiv:1208.0503), while in our test HSE06 gave 5.1 with Tb's 4f shell frozen.", "The gap in r²SCAN is usually too narrow, unless a real 4f level lies inside it.", "Its values with spin–orbit coupling are our DFT code's without it, plus the changes that VASP finds in r²SCAN, since our DFT code can't add it with our PAW files that hold 4f electrons in the core."], "values": {"formation_energy_eV_per_atom": -2.764, "energy_above_hull_meV_per_atom": 25, "band_gap_eV": 5.37, "gap_is_direct": false, "least_direct_gap_eV": 5.39, "density_g_per_cm3": 4.82, "volume_Å3_per_atom": 14.5, "magnetic_order_without_4f_moments": "none", "formation_energy_with_spin_orbit_eV_per_atom": -2.754, "band_gap_with_spin_orbit_eV": 5.33, "least_direct_gap_with_spin_orbit_eV": 5.35, "dimensions_of_bonding": 3, "is_polar": false, "nearest_neighbours_Å": {"P–O": 1.54, "W–O": 1.77, "Na–O": 2.27, "Tb–O": 2.29}, "neighbours": {"Na": "6 O (4 at 2.27 to 2.61 and 2 at 2.94 to 3.05 Å) [1 more O at 3.40 Å]", "Tb": "8 O (4 at 2.29, 2 at 2.42 and 2 at 2.44 Å)", "W": "4 O (2 at 1.77 and 2 at 1.79 Å) [WO₄ tetrahedron, angles 108 to 114°]", "P": "4 O at 1.54 Å", "O1": "1 W at 1.77 Å and 2 Na at 2.27 and 2.61 Å", "O2": "1 P at 1.54 Å, 2 Tb at 2.29 and 2.44 Å and 1 Na at 2.94 Å", "O3": "1 W at 1.79 Å, 1 Tb at 2.29 Å and 1 Na at 3.05 Å", "O4": "1 P at 1.54 Å, 2 Na at 2.36 and 2.43 Å and 1 Tb at 2.42 Å"}, "shortest_distances_of_other_pairs_Å": {"Na–P": 3.25, "Na–Na": 3.63, "Na–Tb": 3.65, "Na–W": 3.66, "Tb–W": 3.76, "Tb–Tb": 3.87}, "lowest_mixture_of_other_formulas": [{"formula": "Na2WO4", "space_group": "Fd-3m", "share_of_atoms": 0.538, "formation_energy_eV_per_atom": -2.339, "structure_is_from": "the Materials Project"}, {"formula": "TbPO4", "space_group": "I4_1/amd", "share_of_atoms": 0.462, "formation_energy_eV_per_atom": -3.314, "structure_is_from": "the Materials Project"}], "energy_above_that_mixture_meV_per_atom": 25}, "structure": {"cell": {"a": 6.922, "b": 12.136, "c": 17.951}, "sites": [["Na", "16f", 0.0074, 0.0491, 0.1545], ["Tb", "8d", 0.25, 0.3213, 0], ["W", "8e", 0, 0.25, 0.3207], ["P", "8d", 0.25, 0.0686, 0], ["O", "16f", 0.0386, 0.1297, 0.767], ["O", "16f", 0.0756, 0.1473, 0.0073], ["O", "16f", 0.2085, 0.2272, 0.3777], ["O", "16f", 0.2388, 0.0068, 0.5686]], "relaxed_in": "r²SCAN", "before_relaxation": {"source": "a calculated one from the Materials Project", "space_group": "Ibca", "cell": {"a": 6.991, "b": 12.317, "c": 18.259}, "sites": [["Na", "16f", 0.0118, 0.0574, 0.1534], ["Tb", "8d", 0.25, 0.3227, 0], ["W", "8e", 0, 0.25, 0.3212], ["P", "8d", 0.25, 0.0699, 0], ["O", "16f", 0.0453, 0.1307, 0.7664], ["O", "16f", 0.0764, 0.1485, 0.0085], ["O", "16f", 0.209, 0.2241, 0.3789], ["O", "16f", 0.2338, 0.0055, 0.5677]]}}, "notes_on_the_results": {"notes": ["Through its 6 O, Na shares a face with 1 Tb, edges with 1 Na and 1 P, and corners with 2 Na (Na–O–Na 100°), 2 Tb, 3 W and 1 P. Through its 8 O, Tb shares faces with 2 Na, edges with 2 Tb and 2 P, and corners with 4 Na, 2 W and 2 P. Through its 4 O, W shares corners with 6 Na and 2 Tb. Through its 4 O, P shares edges with 2 Na and 2 Tb, and corners with 2 Na and 2 Tb.", "The formation energy is relative to bcc Na, hcp Tb (taken without spin, though weak 5d moments would lower that metal by about 20 meV per atom in r²SCAN with 4f frozen), bcc W, black P (measured enthalpies usually start from red P or else from white P, which lies higher) and O₂ molecules.", "The relaxed crystal is itself among the listed phases, one from the Materials Project, and the Materials Project or the COD lists a sample in its space group.", "No moments survive from a start with parallel spins.", "The band gap is indirect, from the zone-boundary point k = (0, 0, 1) to Γ. The least direct gap lies at the zone-boundary point k = (0, 0, 1). Here k is in the reciprocal axes of the conventional cell.", "In VASP's r²SCAN, the gap with spin–orbit coupling is 5.33 eV, against 5.37 eV without it."]}, "run_times": {"relaxation_and_ground_state": ["The learned potential PET-OMat, first guess at the structure, which DFT may not use (52 atoms): 18 s on 4 vCPUs (Intel Xeon).", "Our DFT code, r²SCAN single point, 2 runs (52 atoms): 18 s (16 k-points, spin-polarised) and 19 s (72 k-points) on 16 vCPUs (AMD EPYC).", "Our DFT code, r²SCAN relaxation (52 atoms, 16 k-points, 7 steps): 18 s on 16 vCPUs (AMD EPYC).", "Our DFT code, r²SCAN single point with band energies, 2 runs (52 atoms, 16 k-points): 13 s (bands at 8 k-points) and 34 s (bands at 36 k-points) on 16 vCPUs (AMD EPYC)."]}}